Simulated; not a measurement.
{"formula": "W5Mo", "space_group": "Cmmm", "property": "surface energy and work function", "of": {"face": "(0 0 1)", "terminations": ["W2Mo, with 3 W at 2.24 Å beneath it as cut", "3 W, with W2Mo at 2.24 Å beneath it as cut"]}, "method": {"name": "r²SCAN on a slab", "program": "dft", "known_error": "In our r²SCAN tests, work functions were 0.2 eV too low on average and up to 0.7 (37 faces of 16 crystals), and five elements' mean surface energies within 21% of measurement; compounds' are untested."}, "notes": ["The surface stress is rough: in our test on one face of a metal, it went from 0.8 to 1.9 N/m with the mesh and the thickness.", "The cut breaks 37.6 W–W (2.74 to 3.17 Å) and 18.8 W–Mo (2.74 to 3.16 Å) bonds per nm², for the two new faces together.", "The slab's two sides differ, so its energy and stress are their means, and any pair of numbers is in the order of the terminations.", "The slab is bare and stoichiometric. A learned potential (PET-OMat) chose its cut and starting positions, from which r²SCAN relaxed it, with its middle held. A reconstruction may have been missed, and no other thickness was tried.", "The values leave out spin–orbit coupling."], "values": {"mean_surface_energy_J_per_m2": 3.45, "work_function_eV": [4.75, 4.87], "mean_tensile_surface_stress_averaged_over_directions_N_per_m": 4.3, "outer_atoms_move_out_from_slab_middle_A": [{"W": -0.08, "Mo": -0.07}, {"W": -0.07}]}, "structure": {"cell": {"a": 3.166, "b": 13.433, "c": 4.478}, "sites": [["W", "2a", 0, 0, 0], ["W", "4i", 0, 0.3335, 0], ["W", "4j", 0, 0.1666, 0.5], ["Mo", "2c", 0.5, 0, 0.5]], "relaxed_in": "r²SCAN", "starting_structure": "a calculated one from the Alexandria database", "slab": {"atoms": 24, "thickness_A": 17.9, "surface_cell": {"a": 3.17, "b": 6.9, "gamma": 103.3}}}, "ground_state": {"method": "r²SCAN", "program": "dft", "energy_above_hull_meV_per_atom": 8, "magnetic_order": "none"}, "run_times": {"this_property": ["The learned potential PET-OMat, first guess at the structure, which DFT may not use (6 atoms): 13 s on 4 vCPUs (AMD EPYC).", "The learned potential PET-OMat, screening and relaxations of candidate slabs, 3 runs (at most 112 atoms): from 24 s (1 face) to 99 s (15 faces) on 16 vCPUs, summing to 2.7 min.", "r²SCAN relaxation in a fixed cell, 4 runs (cell with vacuum): from 12 s (12 atoms, 108 k-points, 5 steps) to 2.1 min (48 atoms, 30 k-points, 6 steps) on 16 vCPUs (Intel Xeon), summing to 5.3 min.", "r²SCAN single point, 8 runs: from 18 s (12 atoms, 234 k-points, cell with vacuum) to 2.1 min (48 atoms, 63 k-points, cell with vacuum) on 16 vCPUs (Intel Xeon), summing to 7.5 min.", "Together these used 4.1 vCPU-hours.", "These runs were for 4 cuts of its faces together."]}}